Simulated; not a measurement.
{"formula": "Pd3P2S8", "space_group": "P-3m1", "property": "the band gap in the modified Becke–Johnson potential, a semilocal stand-in for a hybrid", "method": {"name": "the mBJ potential, starting from the crystal as relaxed in r²SCAN+rVV10", "program": "VASP 6.6.1", "run_in": "mBJ", "in_general": "Tran and Blaha's potential (2009) is made for gaps. It is self-consistent on the ground state's structure and magnetic order, without spin–orbit coupling. In our tests against measured gaps, it erred by 0.2 eV without bias for 29 common s–p semiconductors, where r²SCAN was 0.55 too low. mBJ averaged 0.7 too low for wide-gap insulators, 0.4 for empty d shells and 1.3 for copper(I). Open d shells can be far off. VASP gives the potential and its levels, and our own scripts find the band edges.", "caveats": ["The authors of mBJ fitted its two parameters to the measured band gaps of 23 solids, and this crystal may have been among them."]}, "structure": {"cell": {"a": 6.882, "c": 7.242}, "sites": [["Pd", "3e", 0.5, 0, 0], ["P", "2d", "1/3", "2/3", 0.3333], ["S", "2d", "1/3", "2/3", 0.5972], ["S", "6i", 0.1794, 0.8206, 0.1872]], "relaxed_in": "r²SCAN+rVV10", "starting_structure": "a measured one from the Crystallography Open Database"}, "values": {"band_gap_in_mBJ_in_eV": 1.82, "excess_of_the_least_direct_gap_over_the_band_gap_in_mBJ_in_eV": 0.13}, "notes_on_the_results": {"notes": ["Band gap in mBJ, by VASP, on the structure that r²SCAN+rVV10 gave: 1.82 eV, indirect, from A to K. The least direct gap is 1.95 eV, at K.", "The potential's strength c, which follows from the cell's mean of |∇ρ|/ρ, is 1.28. Becke and Johnson's own potential has c = 1.", "Band gap in r²SCAN+rVV10 itself, by our DFT code in the ground state: 1.69 eV, indirect, from A to K."]}, "run_times": {"this_calculation": ["VASP, mBJ ground state and band-edge search (13 atoms, 48 k-points): 2.2 min on 16 vCPUs (AMD EPYC)."]}}